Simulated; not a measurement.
{"formula": "Sc2SnSe4", "space_group": "Cmcm", "property": "band gap", "method": {"name": "HSE06, without phonons or spin–orbit coupling, but for the values that name the coupling", "program": "dft", "known_error": "In our tests on 150 semiconductors to which it gave 1 to 4 eV, HSE06 missed the measured gap by 0.3 eV on average, and was up to about 1 eV too narrow in ionic ones."}, "notes": ["The change that spin–orbit coupling makes to the gap is from HSE06 made self-consistent with it.", "Coordinates of k are in the reciprocal axes of the conventional cell."], "caution": "The crystal's structure or ground state is in some doubt; see the notes after the results.", "structure": {"cell": {"a": 3.917, "b": 12.971, "c": 13.495}, "sites": [["Sc", "8f", 0, 0.3608, 0.0617], ["Sn", "4c", 0, 0.0912, 0.25], ["Se", "4a", 0, 0, 0], ["Se", "4c", 0, 0.4387, 0.25], ["Se", "8f", 0, 0.2678, 0.6141]], "relaxed_in": "r²SCAN", "starting_structure": "a calculated one from the Alexandria database"}, "values": {"band_gap_eV": 1.11, "gap_type": "indirect", "valence_top_at": "Γ", "conduction_bottom_at": "zone-boundary point k = (0, 1, 0)", "least_direct_gap_eV": 1.6, "least_direct_gap_at": "Γ", "band_gap_with_spin_orbit_eV": 1.09, "least_direct_gap_with_spin_orbit_eV": 1.57}, "ground_state": {"method": "r²SCAN", "program": "dft", "energy_above_hull_meV_per_atom": 44, "band_gap_eV": 0.71, "band_gap_with_spin_orbit_eV": 0.69, "magnetic_order": "none"}, "notes_on_the_results": {"notes": ["The remaining notes are on the crystal's structure and ground state.", "Another structure of this formula, one built by analogy in space group Pnma, lies 6 meV per atom below the crystal."]}, "run_times": {"this_property": ["HSE06 single point with band energies, 2 runs (14 atoms, 54 k-points): 25 s (bands at 1 k-point) and 28 s (bands at 6 k-points) on 16 vCPUs (AMD EPYC).", "HSE06 single point (14 atoms, 12 k-points): 10 s on 16 vCPUs (AMD EPYC).", "HSE06+SOC single point (14 atoms, 12 k-points): 76 s on 16 vCPUs (AMD EPYC).", "Together these used 37 vCPU-minutes."]}}